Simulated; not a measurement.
{"formula": "Sr2Pt5Ge4", "space_group": "Fmmm", "property": "relaxed structure and formation energy", "method": {"name": "r²SCAN", "program": "our DFT code", "known_error": "On alloys and other crystals with few anions or none in our tests, it missed measured formation enthalpies by 0.05 eV per atom and volumes by 1.5% on average. Its competing phases and elements may have used any of our builds. Put on one zero, their energies agreed within 0.13 meV per atom in nine of ten, but about one magnetic run in fifty ended in another state."}, "notes": ["A learned potential took the relaxation's first steps, and DFT finished it. No distortion of lower symmetry was looked for, except any that an order of spins or orbitals brings, so the crystal may be unstable against one.", "The values with spin–orbit coupling rest on a further run, with no atom moved. All the others leave it out. In our tests on six compounds, our DFT code and VASP differed by 0.01 eV per atom on average in the coupling's effect on the formation energy.", "The hull is built from a list of measured and predicted phases of these elements, in the same method. Most of those were relaxed by a learned potential and then loosely by DFT, which in a few left the potential's cell as it was.", "In our tests the cohesive energies of 22 transition metals missed by 0.4 eV per atom on average, and a compound carries its elements' errors in proportion.", "The states at the Fermi level are averaged over about 0.1 eV.", "A label such as Pt1 counts that element's sites, in the structure's order.", "The formation energy is relative to fcc Sr (ferromagnetic in r²SCAN, unlike the real metal; the moments lower that metal by about 8 meV per Sr atom), fcc Pt and diamond Ge.", "Our list of phases has no other structure of this formula, so none was compared."], "structure": {"cell": {"a": 5.599, "b": 10.414, "c": 15.157}, "sites": [["Sr", "8i", 0, 0, 0.3671], ["Pt", "4a", 0, 0, 0], ["Pt", "8e", 0.25, 0.25, 0], ["Pt", "8f", 0.25, 0.25, 0.25], ["Ge", "16m", 0, 0.162, 0.1258]], "relaxed_in": "r²SCAN", "before_relaxation": {"source": "a calculated one from the Alexandria database", "space_group": "Fmmm", "cell": {"a": 5.633, "b": 10.443, "c": 15.398}, "sites": [["Sr", "8i", 0, 0, 0.3682], ["Pt", "4a", 0, 0, 0], ["Pt", "8e", 0.25, 0.25, 0], ["Pt", "8f", 0.25, 0.25, 0.25], ["Ge", "16m", 0, 0.1621, 0.126]]}}, "values": {"formation_energy_eV_per_atom": -0.735, "energy_above_hull_meV_per_atom": 81, "cohesive_energy_eV_per_atom": 5.05, "band_gap_eV": 0.0, "states_at_fermi_level_per_eV_per_atom": 0.46, "unenhanced_sommerfeld_coefficient_mJ_per_K2_per_mol_of_atoms": 1.08, "density_g_per_cm3": 10.83, "volume_Å3_per_atom": 20.08, "magnetic_order": "none", "formation_energy_with_spin_orbit_eV_per_atom": -0.709, "band_gap_with_spin_orbit_eV": 0.0, "states_at_fermi_level_with_spin_orbit_per_eV_per_atom": 0.45, "dimensions_of_bonding": 3, "is_polar": false, "nearest_neighbours_Å": {"Pt–Ge": 2.52, "Sr–Ge": 3.27}, "neighbours": {"Sr": "8 Ge (4 at 3.27, 2 at 3.52 and 2 at 4.03 Å), 10 Pt (6 at 3.45 and 4 at 3.58 Å) and 1 Sr at 4.03 Å", "Pt1": "4 Ge at 2.55 Å, 4 Pt at 2.96 Å and 4 Sr at 3.45 Å", "Pt2": "4 Ge at 2.54 Å, 4 Pt (2 at 2.80 and 2 at 2.96 Å) and 4 Sr at 3.58 Å", "Pt3": "4 Ge at 2.52 Å, 2 Pt at 2.80 Å and 4 Sr at 3.45 Å", "Ge": "5 Pt (2 at 2.52, 2 at 2.54 and 1 at 2.55 Å), 4 Sr (2 at 3.27, 1 at 3.52 and 1 at 4.03 Å) and 4 Ge (2 at 3.35, 1 at 3.37 and 1 at 3.81 Å)"}, "lowest_mixture_of_other_formulas": [{"formula": "SrPt2Ge2", "space_group": "P2_1/c", "share_of_atoms": 0.682, "formation_energy_eV_per_atom": -0.858, "structure_is_by_analogy": true}, {"formula": "SrPt5Ge3", "space_group": "Pnma", "share_of_atoms": 0.204, "formation_energy_eV_per_atom": -0.673, "structure_is_by_analogy": true}, {"formula": "SrPt3Ge", "space_group": "Cmcm", "share_of_atoms": 0.114, "formation_energy_eV_per_atom": -0.825, "structure_is_by_analogy": true}], "energy_above_that_mixture_meV_per_atom": 81}, "notes_on_the_results": {"notes": ["No lower state came from starting with parallel or opposed spins."]}, "run_times": {"relaxation_and_ground_state": ["The learned potential PET-MAD, first guess at the structure, which DFT may not use (11 atoms): 15 s on 4 vCPUs (AMD EPYC).", "Our DFT code, r²SCAN single point, 6 runs (11 atoms): from 15 s (160 k-points, light settings) to 33 s (48 k-points, spin-polarised) on 4 vCPUs (Intel Xeon), summing to 2.3 min.", "Our DFT code, r²SCAN single point, 5 runs: from 7 s (11 atoms, 480 k-points) to 44 s (22 atoms, 80 k-points, spin-polarised, light settings) on 16 vCPUs, summing to 1.8 min.", "Our DFT code, r²SCAN relaxation, 2 runs (11 atoms): 10 s (192 k-points, 6 steps) and 21 s (480 k-points, 5 steps) on 16 vCPUs.", "Our DFT code, r²SCAN single point with band energies (11 atoms, 240 k-points, bands at 200 k-points): 13 s on 16 vCPUs (AMD EPYC).", "Our DFT code, r²SCAN single point with density of states (11 atoms, 96 k-points, 768-point k-mesh for the density of states): 6 s on 16 vCPUs (AMD EPYC).", "Our DFT code, r²SCAN+SOC single point with density of states (11 atoms, 96 k-points, 768-point k-mesh for the density of states): 70 s on 16 vCPUs (Intel Xeon).", "Together these used 71 vCPU-minutes."]}}